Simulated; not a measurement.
{"formula": "Rb3NiF7", "space_group": "P4/mbm", "property": "spin–orbit splittings at the band edges", "method": {"name": "r²SCAN with spin–orbit coupling", "program": "dft", "known_error": "In our tests on 11 semiconductors with no atom heavier than tellurium, r²SCAN's split-off energies were typically 5% under the measured ones (in Carrier and Wei, arXiv:cond-mat/0403409), while its gaps are usually too narrow, and its spin splittings have had only one test against measurement (Sakano et al., arXiv:1205.3005)."}, "notes": ["The bands, and so the gap, were made self-consistent with spin–orbit coupling, with no atom moved.", "The crystal has an inversion, which with time reversal keeps every level twofold, so no band's spins are split.", "Coordinates of k are in the reciprocal axes of the conventional cell.", "The remaining notes are on the crystal's structure and ground state.", "In a compound of low-spin Fe, Co or Ni without moments, the gap in r²SCAN+U can be too wide as well as too narrow."], "values": {"r²SCAN_gap_without_the_coupling_eV": 1.33, "r²SCAN_gap_with_the_coupling_eV": 1.32, "valence_top_at": "Γ", "conduction_bottom_at": "near k = (0.25, 0.25, 0.5)", "valence_spin_splitting_meV": 0, "valence_spin_splitting_coefficient_α_eV_Å": 0, "conduction_spin_splitting_meV": 0, "conduction_spin_splitting_coefficient_α_eV_Å": 0}, "structure": {"cell": {"a": 7.924, "c": 5.847}, "sites": [["Rb", "2a", 0, 0, 0], ["Rb", "4h", 0.189, 0.689, 0.5], ["Ni", "2d", 0, 0.5, 0], ["F", "2b", 0, 0, 0.5], ["F", "4g", 0.1585, 0.6585, 0], ["F", "8k", 0.3888, 0.8888, 0.2167]], "relaxed_in": "r²SCAN+U (U = 2.4 eV on Ni)", "starting_structure": "a measured one from the Crystallography Open Database"}, "ground_state": {"method": "r²SCAN+U", "program": "dft", "energy_above_hull_meV_per_atom": 4, "magnetic_order": "none"}, "notes_on_the_results": {"notes": ["Without the coupling, neither edge is a threefold level that lies clear of the other bands, so no split-off energy is given."]}, "run_times": {"this_property": ["r²SCAN single point, 2 runs (22 atoms): 20 s (24 k-points) and 27 s (175 k-points) on 4 vCPUs (Intel Xeon).", "r²SCAN single point with band energies (22 atoms, 24 k-points, bands at 39 k-points): 11 s on 16 vCPUs (Intel Xeon).", "r²SCAN single point with band energies, 2 runs (22 atoms, 24 k-points): 15 s (bands at 5 k-points) and 24 s (bands at 20 k-points) on 4 vCPUs (Intel Xeon).", "r²SCAN+SOC single point with band energies (22 atoms, 24 k-points, with a search for the band edges over many further k-points): 22 s on 16 vCPUs (Intel Xeon).", "Together these used 15 vCPU-minutes."]}}